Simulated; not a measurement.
{"formula": "LaAg", "space_group": "Pm-3m", "property": "the elastic constants, and the bulk, shear and Young's moduli", "method": {"name": "small strains, starting from the crystal as relaxed in PBE", "program": "our DFT code", "run_in": "PBE", "as_run": ["Our DFT code strained the relaxed crystal, in PBE."], "in_general": "The cell is strained slightly along each independent direction, its atoms are relaxed, and the elastic constants are read from the stresses, in the ground state's own method and magnetic order. The moduli are Hill's means for a dense polycrystal at 0 K. They say how a perfect crystal gives at first, and nothing of when it yields or breaks. Our DFT code, VASP or ABINIT gives the forces and stresses, and our own scripts fit the constants to them. Outside our DFT code they also relax the atoms, and they correct VASP's stress for its cutoff."}, "notes": ["Our DFT code strained the relaxed crystal, in PBE."], "values": {"bulk_modulus_in_GPa": 51, "shear_modulus_in_GPa": 14, "Young's_modulus_in_GPa": 39}, "structure": {"cell": {"a": 3.831}, "sites": [["La", "1a", 0, 0, 0], ["Ag", "1b", 0.5, 0.5, 0.5]], "relaxed_in": "PBE", "starting_structure": "a calculated one from the Materials Project"}, "notes_on_the_results": {"notes": ["Elastic constants in GPa (atoms relaxed under strains of about 2%): C₁₁ = 60.7, C₁₂ = 45.6, C₄₄ = 21.8.", "A polycrystal, by Hill's mean: bulk modulus 50.7 GPa, shear modulus 14.2 GPa, Young's modulus 39.1 GPa, Poisson's ratio 0.37."]}, "run_times": {"this_calculation": ["Our DFT code, PBE relaxation in a fixed cell for the elastic constants, 2 runs (2 atoms, 21×21×21 k-mesh, 1 step): 5 to 13 s each on 16 vCPUs (AMD EPYC)."]}}